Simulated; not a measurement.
{"formula": "AgBiSbS4", "space_group": "Imma", "property": "band gap", "method": {"name": "HSE06, without phonons or spin–orbit coupling, but for the values that name the coupling", "program": "dft", "known_error": "In our tests HSE06 closed several narrow gaps, of up to 0.3 eV, and an optical one of 0.75 eV. A zero can also be false where the real crystal has a lower symmetry."}, "notes": ["The calculation keeps the crystal's symmetry, so it could miss a gap that needs orbitals or charges to order, or atoms to pair."], "values": {"band_gap_eV": 0.0, "band_gap_with_spin_orbit_eV": 0.0}, "structure": {"cell": {"a": 7.714, "b": 7.975, "c": 11.218}, "sites": [["Ag", "4e", 0, 0.25, 0.6299], ["Bi", "4a", 0, 0, 0], ["Sb", "4c", 0.25, 0.25, 0.25], ["S", "8h", 0, 0.0162, 0.2523], ["S", "8i", 0.2471, 0.25, 0.4839]], "relaxed_in": "r²SCAN+rVV10", "starting_structure": "a calculated one from the Alexandria database"}, "ground_state": {"method": "r²SCAN+rVV10", "program": "dft", "energy_above_hull_meV_per_atom": 70, "band_gap_eV": 0.0, "band_gap_with_spin_orbit_eV": 0.0, "magnetic_order": "none"}, "notes_on_the_results": {"notes": ["When HSE06 is made self-consistent with spin–orbit coupling, there is still no gap."]}, "run_times": {"this_property": ["HSE06 single point with band energies (14 atoms, 48 k-points, bands at 5 k-points): 2.5 min on 16 vCPUs (AMD EPYC).", "HSE06 single point (14 atoms, 48 k-points): 1.8 min on 16 vCPUs (AMD EPYC).", "r²SCAN+SOC single point with band energies (14 atoms, 72 k-points, with a search for the band edges over many further k-points): 22 s on 16 vCPUs (AMD EPYC).", "HSE06+SOC single point with band energies (14 atoms, 48 k-points, bands at 3 k-points): 13 min on 32 vCPUs (AMD EPYC).", "r²SCAN single point (14 atoms, 3×3×3 k-mesh): 12 s on 4 vCPUs (AMD EPYC).", "r²SCAN single point (14 atoms, 300 k-points): 16 s on 16 vCPUs (AMD EPYC).", "r²SCAN single point with band energies (14 atoms, 5×5×5 k-mesh, bands at 102 k-points): 15 s on 16 vCPUs (AMD EPYC).", "Together these used 8.2 vCPU-hours."]}}